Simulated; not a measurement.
{"title": "SiH₂CH₃* + H* → SiH₂* + CH₄(g), at two bonded surface atoms (Ge–SiH₂CH₃ and Ge–H) on otherwise H-covered Si(110)", "sort": "elimination from an adsorbed fragment", "process": "epitaxy on Si from the vapour, or its doping, pretreatment or contamination", "equation": "SiH₂CH₃* + H* → SiH₂* + CH₄(g)", "surface": "H-covered Si(110): unreconstructed. Each dangling bond bears H, except at the reacting site. The site is two bonded surface atoms (Ge and Ge), of which the first bears SiH₂CH₃ and the second H. In the equation, * marks a group on the surface.", "series": [{"series": "elimination from an adsorbed fragment, as the reaction changes (crystal: Si; face: (110); cover of the other sites: H; site: two bonded surface atoms; site's atoms: Ge and Ge)", "what_changes": "the reaction", "here": "SiH₂CH₃* + H* → SiH₂* + CH₄(g), at two bonded surface atoms (Ge–SiH₂CH₃ and Ge–H)"}, {"series": "elimination from an adsorbed fragment, as the face changes (reaction: SiH₂CH₃* + H* → SiH₂* + CH₄(g); crystal: Si; cover of the other sites: H; site's atoms: Ge and Ge)", "what_changes": "the face", "here": "(110), at two bonded surface atoms (Ge–SiH₂CH₃ and Ge–H)"}, {"series": "elimination from an adsorbed fragment, as the site's atoms change (reaction: SiH₂CH₃* + H* → SiH₂* + CH₄(g); crystal: Si; face: (110); cover of the other sites: H; site: two bonded surface atoms)", "what_changes": "the site's atoms", "here": "at two bonded surface atoms (Ge–SiH₂CH₃ and Ge–H)"}], "method": {"slab": "The slab has 5 atomic layers, and was built at the bulk's r²SCAN+rVV10 lattice constants. Its lowest layer is held, as is the underside's ending of H. The top's reconstruction and cover were chosen, and weren't tested against others. For this record DFT relaxed all but the 24 held atoms of the slab's 90 (Ge₂Si₅₉CH₂₈), in a periodic cell of 11.53 by 10.87 Å at 90° (1.25 nm²) that is 27.5 Å high. Any DFT that went into making the slab beforehand, as for its lattice constants, was done in our DFT code, another plane-wave PAW code.", "dft": "Plane-wave PAW DFT in VASP 6.6.1, with a cutoff of 500 eV, a 2×2 mesh of k-points shifted from Γ by 0.5 and 0.5 of a step, Gaussian smearing of 0.02 eV and a dipole correction. Each gas is one molecule in a box, at the same cutoff. The PAW datasets are VASP's C_GW_new, Ge_d, H_GW and Si, whose projectors are applied in real space on slabs. Structures were converged on r²SCAN+rVV10's own forces, to 0.03 eV/Å unless a doubt says otherwise, by our optimiser, in which a learned potential only chooses the next point. Each energy is then a single point from a fresh start, with its total moment held at a whole number. Where a closed shell on a slab had orbitals that polarise easily, or a narrow gap, a start with opposed moments was tried too, and a triplet if that won, if the gap was narrow or, in r²SCAN+rVV10, if one atom had filled and empty levels close together. A molecule with a small gap was tried at other total moments. Other methods began from r²SCAN+rVV10's moments, and on a slab kept an open shell's total. The lowest state is given, and that search can miss a lower one. The values in HSE06-D3(BJ), rev-vdW-DF2 and RPBE are such single points on r²SCAN+rVV10's structures, and not those methods' own minima or saddles. RPBE has no dispersion term, so can put a state that dispersion binds, as it does a large adsorbed molecule, far too high. Short launches in RPBE start each run, seed its spins, and print the charges of r²SCAN+rVV10's orbitals, which they then hold still. Their energies and forces, of which VASP can warn, aren't used.", "search": "Paths were searched with the potential PET-MAD (PET-MAD-S 1.6, learned from r²SCAN without spin), with D3(BJ) added. From 2 choices of reacting atoms it relaxed 95 poses with the bonds half made, tried to climb from 2 of them to saddles, and drove the bonds from 10 other starts, and found 6 paths, repeats included. The choices were of these sorts: the group's CH₃ leaves with the other site's H; the group's CH₃ leaves with the other site's H, and its Si atom bonds to that site. One of the lowest paths was then tried in DFT. Each saddle has a negative curvature in DFT, and was followed down on both sides. A lower path, or another reaction altogether, may exist.", "clusters": "A value “on a cluster” is the slab's in HSE06-D3(BJ), plus the named method's less HSE06-D3(BJ)'s on CH18Ge2Si4, which is cut from each structure around the reacting atoms, with H on its 10 cut bonds. A gas is its own cluster. Those runs are PySCF's, all-electron and scalar-relativistic (X2C), with density fitting and no counterpoise correction. The functionals are in x2c-TZVPPall with added diffuse functions, and the VV10 and rVV10 terms are evaluated on densities that were converged without them. CCSD(T) is on restricted Hartree–Fock orbitals in x2c-TZVPPall, with a frozen core, and without the empty natural orbitals that MP2 and HSE06 hardly fill. MP2 adds those orbitals and the step to x2c-QZVPPall with diffuse functions, without extrapolating. Whatever the cluster leaves out, such as most of a molecule's binding by dispersion, stays the hybrid's. As a test of the cut, the change from r²SCAN+rVV10 to HSE06-D3(BJ) in the barrier differs by 0.00 eV between cluster and slab, or 0% of that value. In six other cases, ωB97M-V's values on a cluster lay a mean 0.07 eV (6%) from its values on the whole slab in our DFT code, mostly binding more, and 0.19 eV (25%) for one adsorption.", "zero_point_terms": "They are harmonic, from the vibrations of 14 atoms at and around the reacting bonds, with all the others held. Each is for r²SCAN+rVV10's own states, and needn't suit a method whose value is between others. DFT's are from central differences of 0.03 Å, which soften the turning of an X–H, so that a free H₂'s or HF's reads up to about 200i cm⁻¹. "}, "known_errors": ["This sort of step hasn't been checked against measurements. Where 17 of our saddles' energies from the gas were set against experiments, mostly for small molecules on silicon and metals, r²SCAN+rVV10 was off by 0.38 eV on average (70% of their mean size), and too low in 16. On the same structures the error was 0.30 eV (55%) in rev-vdW-DF2, 0.28 eV (51%) in RPBE. These checks, and any counts of repeated searches, are from calculations in our DFT code, another code. On our DFT code's structures for 81 cases, VASP's barriers and energies differed from that code's by a mean 0.016 eV in r²SCAN+rVV10 (1.4% of their mean size), by 0.009 eV or less in HSE06-D3(BJ) and RPBE (under 1%), and by 0.031 eV in rev-vdW-DF2 (3%). In the 38 quickest of 64 cases that were repeated whole, r²SCAN+rVV10's values differed by a median 0.013 eV (1%). But three of those searches ended with another path or site, and had values up to fourfold, or 1.5 eV, apart.", "In 94 random steps of this kind, a second search with two to four times the tries found a path more than 0.1 eV lower, or one with no barrier, in 6, where barriers averaged 1.0 eV. Six slower ones hadn't ended, and neither search can find a mechanism that wasn't among its routes.", "In our DFT code, a finer k-mesh moved barriers and reaction energies by under 0.01 eV on average (under 1%), and by 0.17 eV at most.", "Energies are electronic ones, extrapolated to no smearing, with no zero-point, thermal or entropy terms and no spin–orbit coupling. They hold for this slab and coverage, and the slab's size wasn't varied for this case."], "doubts": ["Some of these results are doubtful; see the notes after them."], "reacting_bonds": {"site_and_mechanism": "the group's CH₃ leaves with the other site's H", "bonds_to_form": ["C85–H83"], "bonds_to_break": ["Si84–C85", "Ge2–H83"]}, "outcome": "One saddle was found on the path.", "values": [{"quantity": "barrier", "definition": "The energy of the saddle less that of the path's start.", "eV": {"r²SCAN+rVV10": 2.56, "CCSD(T) on a cluster": 2.85, "HSE06-D3(BJ)": 2.58, "rev-vdW-DF2": 2.37, "RPBE": 2.44, "ωB97M-V on a cluster": 2.81}, "agreement": "The slab's 3 methods with dispersion span 0.21 eV, or 8% of r²SCAN+rVV10's value.", "zero_point_term_to_add_eV": {"r²SCAN+rVV10": -0.09}}, {"quantity": "reverse barrier", "definition": "The energy of the saddle less that of the path's end.", "eV": {"r²SCAN+rVV10": 0.88, "CCSD(T) on a cluster": 0.88, "HSE06-D3(BJ)": 0.85, "rev-vdW-DF2": 1.01, "RPBE": 1.1, "ωB97M-V on a cluster": 0.89}, "agreement": "The slab's 3 methods with dispersion span 0.16 eV, or 18% of r²SCAN+rVV10's value.", "zero_point_term_to_add_eV": {"r²SCAN+rVV10": -0.06}}, {"quantity": "reaction energy", "definition": "The energy of the products apart less that of the surface before the step. It's negative where the step releases energy. The surface after was relaxed from this path's end, and may not be in its lowest form.", "eV": {"r²SCAN+rVV10": 1.79, "CCSD(T) on a cluster": 2.1, "HSE06-D3(BJ)": 1.86, "rev-vdW-DF2": 1.47, "RPBE": 1.26, "ωB97M-V on a cluster": 2.05}, "agreement": "The slab's 3 methods with dispersion agree on the sign, and span 0.39 eV, or 22% of r²SCAN+rVV10's value. RPBE, without dispersion, has the same sign as r²SCAN+rVV10.", "zero_point_term_to_add_eV": {"r²SCAN+rVV10": -0.03}}, {"quantity": "reaction energy to the lowest product found", "definition": "The same equation's energy, to the lowest product of a separate search over sites and conformers, which a learned potential proposed and DFT relaxed. No path to that product was calculated. This case's series take this value. Its route or site, before it relaxed: the group's CH₃ leaves with the other site's H, and its Si atom bonds to that site. In it Ge2 is bonded to Si84, Si14, Si4 and Ge5; Si84 is bonded to H90, H89, Ge5 and Ge2.", "eV": {"r²SCAN+rVV10": 1.3, "HSE06-D3(BJ)": 1.4, "rev-vdW-DF2": 1.24, "RPBE": 0.94}, "agreement": "The slab's 3 methods with dispersion agree on the sign, and span 0.16 eV, or 12% of r²SCAN+rVV10's value. RPBE, without dispersion, has the same sign as r²SCAN+rVV10."}, {"quantity": "reaction energy before anything leaves", "definition": "The energy of the path's end less that of the surface before the step.", "eV": {"r²SCAN+rVV10": 1.65, "CCSD(T) on a cluster": 1.96, "HSE06-D3(BJ)": 1.71, "rev-vdW-DF2": 1.35, "RPBE": 1.35, "ωB97M-V on a cluster": 1.9}, "agreement": "The slab's 3 methods with dispersion agree on the sign, and span 0.36 eV, or 22% of r²SCAN+rVV10's value. RPBE, without dispersion, has the same sign as r²SCAN+rVV10.", "zero_point_term_to_add_eV": {"r²SCAN+rVV10": -0.02}}, {"quantity": "desorption energy of what leaves", "definition": "The energy of the products apart less that of the path's end. It includes the surface's relaxation afterwards, and no barrier to it was searched for.", "eV": {"r²SCAN+rVV10": 0.14, "CCSD(T) on a cluster": 0.14, "HSE06-D3(BJ)": 0.15, "rev-vdW-DF2": 0.13, "RPBE": -0.09, "ωB97M-V on a cluster": 0.15}, "agreement": "The slab's 3 methods with dispersion agree on the sign, and span 0.02 eV, or 14% of r²SCAN+rVV10's value. RPBE, without dispersion, has the opposite sign to r²SCAN+rVV10.", "zero_point_term_to_add_eV": {"r²SCAN+rVV10": -0.01}}], "rate_constants": {"about": "log₁₀ of rates in s⁻¹ over one saddle at one site, by harmonic transition-state theory. Each takes its method's energies, and r²SCAN+rVV10's quantum vibrations of the atoms that the zero-point terms cover, with those under 50 cm⁻¹ raised to that. The spread is that of the methods with dispersion. It isn't the whole error, since tunnelling, other paths, anharmonic motion and the other atoms' entropy are left out. None is given where a barrier is too low for the theory, or from a molecule that the method binds by under 3kT. They haven't been checked against measurements, and aren't rates of growth or etching.", "tables": [{"of": "From the path's start over the saddle.", "rates": [{"celsius": 400, "log10_per_second": {"r²SCAN+rVV10": -5.3, "CCSD(T) on a cluster": -7.4, "HSE06-D3(BJ)": -5.4, "rev-vdW-DF2": -3.8, "RPBE": -4.3, "ωB97M-V on a cluster": -7.1}, "spread_in_decades": 3.6}, {"celsius": 600, "log10_per_second": {"r²SCAN+rVV10": -0.9, "CCSD(T) on a cluster": -2.6, "HSE06-D3(BJ)": -1.0, "rev-vdW-DF2": 0.2, "RPBE": -0.2, "ωB97M-V on a cluster": -2.3}, "spread_in_decades": 2.8}, {"celsius": 800, "log10_per_second": {"r²SCAN+rVV10": 1.8, "CCSD(T) on a cluster": 0.4, "HSE06-D3(BJ)": 1.7, "rev-vdW-DF2": 2.7, "RPBE": 2.4, "ωB97M-V on a cluster": 0.6}, "spread_in_decades": 2.3}, {"celsius": 1000, "log10_per_second": {"r²SCAN+rVV10": 3.6, "CCSD(T) on a cluster": 2.5, "HSE06-D3(BJ)": 3.6, "rev-vdW-DF2": 4.4, "RPBE": 4.1, "ωB97M-V on a cluster": 2.7}, "spread_in_decades": 1.9}]}]}, "notes": ["HSE06-D3(BJ)'s exact exchange is on VASP's coarser grid (PRECFOCK = Fast). "], "states": {"about": "All of these are r²SCAN+rVV10's, unless a key names another method. An atom's number is its place in the cell, and a bonded neighbour is any atom within about 1.3 times the sum of the covalent radii, which at a saddle can be a mere contact. Energies count from the surface before the step, with any arriving gas far away. An imaginary wavenumber is from DFT's curvature along a direction that the optimiser's model gave, so its size is roughly a lower limit. Stiff vibrations are the harmonic ones above 1300 cm⁻¹, of the atoms around the reacting bonds alone. A slab's gap and edges are those of the whole thin slab at its k-points, surface states and underside included, so they aren't the material's own. Those points omit Γ, so they can overstate even the slab's gap, and serve only to compare states. Where a molecule has no bound empty level, its LUMO is a state of its box. The dipole is the whole cell's, and is positive where its positive end is on top. Bader's charges are left out where their basins were doubtful, and on a slab with covalent bonds between like atoms, where their signs can mislead. Hirshfeld's are on another scale, and are usually several times smaller. ", "in_order": [{"state": "the surface before the step", "is": "a minimum", "energy_eV": 0.0, "lengths_Å": {"C85–H83": 3.44, "Si84–C85": 1.87, "Ge2–H83": 1.54}, "bonded_neighbours_Å": {"Ge2": "H83 1.54, Si14 2.37, Si4 2.37, Ge5 2.43", "H83": "Ge2 1.54", "Si84": "H89 1.48, H90 1.48, C85 1.87, Ge5 2.39", "C85": "H88 1.09, H87 1.09, H86 1.09, Si84 1.87"}, "hirshfeld_charges_e": {"Ge2": 0.05, "H83": -0.06, "Si84": 0.25, "C85": -0.2}, "gap_eV": {"r²SCAN+rVV10": 2.05, "HSE06-D3(BJ)": 2.48}, "band_edges_from_the_vacuum_eV": {"r²SCAN+rVV10": {"highest_filled": -5.1, "lowest_empty": -3.06}, "HSE06-D3(BJ)": {"highest_filled": -5.35, "lowest_empty": -2.87}}, "dipole_e_Å": 0.13}, {"state": "the path's start", "is": "a minimum", "energy_eV": -0.03, "lengths_Å": {"C85–H83": 3.28, "Si84–C85": 1.87, "Ge2–H83": 1.54}, "bonded_neighbours_Å": {"Ge2": "H83 1.54, Si4 2.37, Si14 2.38, Ge5 2.43", "H83": "Ge2 1.54", "Si84": "H90 1.48, H89 1.49, C85 1.87, Ge5 2.39", "C85": "H88 1.09, H87 1.09, H86 1.09, Si84 1.87"}, "hirshfeld_charges_e": {"Ge2": 0.05, "H83": -0.06, "Si84": 0.25, "C85": -0.2}, "gap_eV": {"r²SCAN+rVV10": 2.04, "HSE06-D3(BJ)": 2.48}, "dipole_e_Å": 0.13}, {"state": "the saddle", "is": "a saddle", "energy_eV": 2.54, "lengths_Å": {"C85–H83": 1.26, "Si84–C85": 2.14, "Ge2–H83": 2.05}, "angles_deg": {"Si84–C85–H83": 72, "Ge2–H83–C85": 173}, "imaginary_wavenumber_per_cm": 634, "bonded_neighbours_Å": {"Ge2": "Si14 2.40, Si4 2.40, Ge5 2.46", "H83": "C85 1.26", "Si84": "H90 1.48, H89 1.49, C85 2.14, Ge5 2.36", "C85": "H88 1.09, H87 1.09, H86 1.11, H83 1.26, Si84 2.14"}, "hirshfeld_charges_e": {"Ge2": -0.07, "H83": 0.03, "Si84": 0.29, "C85": -0.13}, "gap_eV": {"r²SCAN+rVV10": 1.92, "HSE06-D3(BJ)": 2.32}, "dipole_e_Å": 0.58}, {"state": "the path's end", "is": "a minimum", "energy_eV": 1.65, "lengths_Å": {"C85–H83": 1.09, "Si84–C85": 3.5, "Ge2–H83": 3.41}, "bonded_neighbours_Å": {"Ge2": "Si4 2.42, Si14 2.48, Ge5 2.53", "H83": "C85 1.09", "Si84": "H90 1.48, H89 1.49, H79 1.66, Ge5 2.39", "C85": "H87 1.09, H86 1.09, H83 1.09, H88 1.09"}, "hirshfeld_charges_e": {"Ge2": -0.05, "H83": 0.03, "Si84": 0.26, "C85": -0.17}, "gap_eV": {"r²SCAN+rVV10": 0.96, "HSE06-D3(BJ)": 1.33}, "dipole_e_Å": 0.12, "other_bonds_since_the_reactants": "H79–Si84 formed"}, {"state": "the surface after the step", "is": "a minimum", "stiff_vibrations_per_cm": [1495, 2114, 2198, 2222], "bonded_neighbours_Å": {"Ge2": "Si4 2.43, Si14 2.48, Ge5 2.54", "Si84": "H90 1.48, H89 1.49, H79 1.65, Ge5 2.39"}, "hirshfeld_charges_e": {"Ge2": -0.06, "Si84": 0.26}, "gap_eV": {"r²SCAN+rVV10": 0.94, "HSE06-D3(BJ)": 1.3}, "band_edges_from_the_vacuum_eV": {"r²SCAN+rVV10": {"highest_filled": -4.91, "lowest_empty": -3.97}, "HSE06-D3(BJ)": {"highest_filled": -5.06, "lowest_empty": -3.76}}, "dipole_e_Å": 0.08, "other_bonds_since_the_reactants": "H79–Si84 formed"}, {"state": "the leaving gas", "is": "a molecule of CH₄", "lengths_Å": {"C85–H83": 1.09}, "bonded_neighbours_Å": {"H83": "C85 1.09", "C85": "H86 1.09, H87 1.09, H83 1.09, H88 1.09"}, "hirshfeld_charges_e": {"H83": 0.04, "C85": -0.16}, "homo_lumo_gap_eV": {"r²SCAN+rVV10": 9.67, "HSE06-D3(BJ)": 10.16}}]}, "structures": {"about": "Positions in Å of the reacting groups and the atoms that hold them, with the vacuum along +z. The slab is periodic in its plane, so two bonded atoms may be printed a cell apart. The minima and saddles are r²SCAN+rVV10's.", "the path's start": "Ge2 3.83 1.35 14.89; Si4 1.89 2.72 14.88; Ge5 5.81 2.75 14.97; Si14 3.84 -0.02 12.94; H79 7.74 5.93 16.07; H83 3.80 0.44 16.13; Si84 5.94 3.69 17.17; C85 4.87 2.65 18.29; H86 4.97 2.99 19.33; H87 3.82 2.72 18.01; H88 5.16 1.60 18.25; H89 7.36 3.60 17.58; H90 5.54 5.12 17.24", "the saddle": "Ge2 3.78 1.13 15.13; Si4 1.96 2.68 14.87; Ge5 5.70 2.61 14.74; Si14 3.83 0.00 13.01; H79 7.67 5.92 16.07; H83 4.66 1.44 16.96; Si84 5.60 3.35 16.98; C85 5.29 1.52 18.04; H86 5.68 2.26 18.77; H87 4.43 1.12 18.59; H88 6.06 0.76 17.91; H89 6.76 3.87 17.75; H90 4.39 4.04 17.47", "the path's end": "Ge2 3.86 1.17 15.35; Si4 2.02 2.68 14.90; Ge5 5.78 2.76 14.93; Si14 3.85 0.11 13.10; H79 7.41 5.54 15.83; H83 3.62 3.33 17.98; Si84 6.50 4.36 16.55; C85 4.23 2.86 18.76; H86 4.68 3.64 19.38; H87 3.59 2.23 19.38; H88 5.00 2.24 18.30; H89 7.51 3.90 17.54; H90 5.54 5.26 17.24"}, "notes_on_the_results": {"doubts": ["On this path the group's Si atom doesn't bond to the site that has lost its H. So the path's reaction energy, and any reverse barrier, are those of a form that lies well above the lowest product."]}, "run_times": ["relaxations with the learned potential PET-MAD and D3(BJ) (90 atoms): 30 s on 8 vCPUs (AMD EPYC).", "search for the step's paths with the learned potential PET-MAD and D3(BJ) (90 atoms): 2,403 s on 16 vCPUs (AMD EPYC).", "search for the lowest product with the learned potential PET-MAD and D3(BJ) (90 atoms): 196 s on 16 vCPUs (AMD EPYC).", "single points of a molecule or a capped cluster in HSE06-D3(BJ), ωB97M-V, r²SCAN+rVV10, in a triple-zeta basis, in PySCF, 6 runs (5 to 25 atoms): 10 to 294 s each on 8 vCPUs (AMD EPYC).", "CCSD(T) of a molecule or a capped cluster in a triple-zeta basis, with MP2 in a quadruple-zeta one, in PySCF, 5 runs (20 to 25 atoms): 788 to 1,992 s each on 16 vCPUs (AMD EPYC).", "CCSD(T) of a molecule or a capped cluster in a triple-zeta basis, with MP2 in a quadruple-zeta one, in PySCF (5 atoms): 11 s on 8 vCPUs (AMD EPYC)."]}